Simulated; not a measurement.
{"formula": "RaReO4", "space_group": "I4_1/a", "property": "refractive index and optical absorption", "method": {"name": "r²SCAN by independent particles, moved to HSE06's gap, without excitons, local fields, phonons or spin–orbit coupling", "program": "dft", "known_error": "We have no test on magnets, and in our tests on 54 other crystals with direct gaps over 1.2 eV, it missed the refractive index measured below the gap by 3% on average."}, "notes": ["Spin–orbit coupling, which is left out, may change the gap and this spectrum.", "The onsets share the error of HSE06's gap. In our one test on a magnet of a 4d or 5d metal HSE06's gap was about 2 eV wider than the measured one, and in 44 magnetic insulators of 3d metals it missed by 0.7 eV on average.", "The remaining notes are on the crystal's structure and ground state.", "Nearly all the compounds of Ra from which the hull is built are copies of like elements' compounds, so a missing competing phase is likelier than usual.", "The magnetic orders were compared without spin–orbit coupling, which is strong on Re, and can change which is lowest.", "r²SCAN can choose the wrong magnetic order, or give one to a crystal that really has none."], "caution": "Some of these results are doubtful; see the notes after them.", "structure": {"origin_choice": 2, "cell": {"a": 5.792, "c": 12.955}, "sites": [["Ra", "4a", 0, 0.25, 0.125], ["Re", "4b", 0, 0.25, 0.625], ["O", "16f", 0.1056, -0.0007, 0.3099]], "relaxed_in": "r²SCAN", "starting_structure": "a guess, made by putting other elements into another crystal's structure, with its cell estimated from like compounds, by learned potentials and a fit to DFT's volumes"}, "values": {"refractive_index_at_long_wavelengths": 1.96, "electronic_permittivity": 3.84, "refractive_index_at_589_nm": 2.14, "refractive_index_at_589_nm_by_polarisation": {"across c": 2.15, "along c": 2.11}, "birefringence_at_long_wavelengths": 0.116, "birefringence_at_589_nm": 0.094, "abbe_number": null, "onset_of_direct_absorption_at_1_per_μm_eV": 2.18, "onset_above_band_gap_eV": 0.08, "onset_of_direct_absorption_at_10_per_μm_eV": 5.71, "direct_absorption_at_589_nm_per_μm": 0, "efficiency_of_an_ideal_solar_cell_0.5_μm_thick_by_direct_absorption_percent": 14.5}, "ground_state": {"method": "r²SCAN", "program": "dft", "energy_above_hull_meV_per_atom": 0, "magnetic_order": "antiferromagnetic"}, "notes_on_the_results": {"notes": ["Every transition is moved up by 1.13 eV, which makes the least direct gap 2.18 eV, as in HSE06. The band gap in HSE06 is 2.10 eV, and without phonons nothing is absorbed between the two.", "The transition across r²SCAN's least direct gap is weak: its Kane energy 2|p|²/m is 0.03 eV, as a mean over polarisations (0.01 across c and 0.06 along c). No transition at that point up to 3.0 eV higher has a mean Kane energy of 1 eV.", "The polarisations' onsets lie close together: their spread, from where one reaches 1 per μm to where all do, is 0.02 eV.", "Up to 9 eV, the mean ε₂, smoothed by 0.1 eV, has 5 peaks, of which the lowest in energy and the most prominent are 0.97 at 2.6 eV, 0.67 at 4.9 eV, 5.6 at 6.2 eV and 3.8 at 7.2 eV.", "The mean index rises by 0.0138 from 656 to 486 nm, for an Abbe number of 83.3, which doesn't count, since the crystal absorbs at or near those wavelengths.", "Sunlight (AM1.5G) offers 12.5 mA/cm² above the band gap of 2.10 eV, of which a film 500 nm thick on a mirror, with no reflection at its front, absorbs 8.8 by direct transitions. With only the radiative loss of a perfect absorber with that gap, a film's efficiency would be 14.5%. That is as uncertain as the absorption near the edge.", "The shift exceeds the gap that it corrects, so the strength of the absorption near the edge is uncertain. Where that absorption is strong, the index is uncertain too, even at long wavelengths. In a magnet one shift for all transitions is crude, and those within an ion's own shell, which colour many such crystals, are missing. If p, d or f levels of Re form a band edge, spin–orbit coupling mixes them, which can brighten a weak or forbidden transition, though not one that parity forbids.", "The order of its spins splits polarisations that the given structure makes alike, so the spread of the onsets is unsure, and the birefringence may owe something to that order.", "The remaining notes are on the crystal's structure and ground state.", "Without a U, the gap in r²SCAN of a compound with moments on an open d shell can be several times too narrow."]}, "run_times": {"this_property": ["HSE06 single point with band energies (24 atoms, 12 k-points, bands at 3 k-points, spin-polarised): 50 s on 32 vCPUs (Intel Xeon).", "r²SCAN single point with independent-particle optics, 2 runs (24 atoms, 128 k-points, spin-polarised): 1.8 min (1 k-point for the optics, 73 empty bands) and 56 min (126 empty bands, k·p interpolation between the k-points) on 16 vCPUs (Intel Xeon).", "Together these used 16 vCPU-hours."]}}